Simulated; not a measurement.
{"material": "amorphous SiO₂/largely crystalline HfO₂ with an oxide layer of 50% Ce and 50% Ti", "family": "dipole layers between amorphous silica and largely crystalline hafnia", "design": {"dopant": "Ti", "codopant": "Ce", "share": 50}, "added_cations_1e14_per_cm2": {"Ce": 3.63, "Ti": 3.63}, "method": "Learned potentials made this structure. NEP89 quenched the two films, and PET-MAD relaxed them, and then, with every mass set to 25 u, melted the middle of the stack at 5000 K, held it at 3200 K for 4.5 ps, cooled it to 1400 K in 9 ps and then to 100 K, and relaxed it. r²SCAN at 500 eV (PAW, Γ point, dipole correction) then relaxed it for up to 12 steps, towards 0.12 eV/Å. Atoms tagged 0 stayed where the potentials put them, and those tagged 2 moved as one body. The undoped stacks' and crystalline oxides' values were calculated beforehand in the DFT code, with the same PAW files. A threshold shift is the vacuum step of a blank, which is the same stack with a layer of HfO₂, less this stack's.", "check_against_measurements": "This method missed its check: for six elements, differences between mean shifts were 0.32 V off, where 0.25 was allowed and predicting no change gives 0.44. That supports a large change's direction, and not its size. The other quantities are unchecked. No measured shift was compared for Ce. Measured with Ti alone, in other stacks: about +0.25 V for 1 nm of its oxide (Maeng et al., Applied Physics Letters 96, 082905, 2010).", "limits": "There is no silicon channel, gate metal or fixed charge, and the layer was put at the interface by hand. The potentials have no explicit long-range electrostatics. PET-MAD's energies favour large dipoles more than r²SCAN's do, so it probably exaggerates differences between layers. The slab's free faces can set its gap. The melt's height is fixed by an assumed volume for each oxide, which the added thickness mostly repeats.", "note": "This is one small glass. Its step scatters from glass to glass by 0.6 to 1.2 V, depending on the layer, so only the mean of many is a prediction. A state's shares are as the DFT code divides it among the atoms, and another division would give other shares.", "zero_of_the_shifts": "The blank only adds HfO₂ to HfO₂, which should shift nothing, yet its vacuum step lies 0.26 ± 0.05 V from that of the stack with no layer, for an unknown cause. So the zero of these shifts is unsure by about that much, and those from the blank were mostly more negative than the measured ones.", "threshold_shift_of_all_cells_V": {"mean": -0.348, "standard_error": 0.055, "cells": 124, "mean_from_the_stack_with_no_layer": -0.085}, "r2SCAN": {"vacuum_step_hafnia_less_silica_eV": -1.137, "slab_gap_eV": 1.391, "highest_filled_state_shares": {"O": 0.95, "Si": 0.0, "Hf": 0.05, "Ti": 0.0, "Ce": 0.0}, "lowest_empty_state_shares": {"O": 0.04, "Si": 0.0, "Hf": 0.0, "Ti": 0.0, "Ce": 0.96}, "threshold_shift_V": -0.703, "largest_force_left_eV_per_angstrom": 0.103, "dopants": {"Ce": {"effective_coordination_number": 5.44, "oxygen_bond_angstrom": 2.273, "share_of_its_oxygens_on_Si": 0.3, "share_of_its_oxygens_on_Hf": 0.83}, "Ti": {"effective_coordination_number": 4.37, "oxygen_bond_angstrom": 1.851, "share_of_its_oxygens_on_Si": 0.42, "share_of_its_oxygens_on_Hf": 0.58}}, "Si_O_Si_bridges": 40, "oxygens_on_one_Si": 17, "O_O_bonds": 0}, "structure_from_the_learned_potentials": {"cell_angstrom": [10.5, 10.5, 30.0], "elements": "O Si O Si O O Si Si O Si O Si O O O O Si O O O O Si Si O O O Si O O O O O Si O O O O Si O O O O Si O O Si Si Si O O O Si O O Si O O O O O O Si Si O O O O O Si Si Si Si O Hf O O Hf O O O Hf Hf O O O Hf O Hf O Hf O O Hf O O O O Hf O O O O O Hf Hf O O Hf Hf O O Hf Hf O Hf O O Hf O O O O O O O O Hf O Hf O Hf O O O O O O Hf O O O Hf Hf Hf O O O Ti Ce O O O O O O O Ce O O Ti O Ti Ce O Ce O Ti O", "tags": "001110000111110001010111100110010101011101101011111100110110000000000011112222222112121111212222121111112121222222222121111222211122121211112111111111111111111111111111", "positions_angstrom": [[10.264, 2.8, 5.74], [2.263, 7.018, 7.285], [4.438, 5.657, 12.637], [8.262, 7.116, 18.548], [3.974, 8.416, 10.903], [3.798, 2.827, 8.53], [10.419, 5.594, 7.78], [8.931, 3.667, 6.249], [3.517, 6.931, 6.282], [2.823, 6.067, 12.686], [8.791, 1.78, 12.686], [4.582, 2.539, 9.905], [6.485, 4.459, 12.694], [4.08, 1.026, 10.324], [2.628, 7.058, 8.865], [5.298, 7.05, 8.106], [6.586, 6.3, 8.698], [9.37, 5.949, 19.053], [7.691, 7.498, 8.763], [9.05, 6.662, 10.995], [1.378, 5.684, 7.102], [4.818, 9.238, 12.047], [6.702, 8.008, 14.145], [9.15, 2.363, 10.174], [6.015, 9.999, 11.207], [4.754, 1.205, 6.588], [3.985, 2.627, 6.925], [0.156, 0.412, 11.178], [2.716, 7.375, 13.607], [5.816, 10.239, 8.559], [1.142, 0.468, 6.371], [7.897, 7.486, 13.224], [9.658, 3.0, 8.81], [7.671, 10.26, 20.962], [2.437, 2.69, 6.377], [1.483, 5.525, 16.747], [10.167, 6.987, 8.557], [9.172, 6.715, 12.634], [4.517, 3.802, 10.886], [6.162, 2.017, 9.803], [7.506, 3.908, 5.463], [1.391, 8.586, 10.832], [5.624, 0.464, 9.989], [3.308, 9.922, 7.681], [3.983, 10.28, 12.923], [5.055, 7.336, 6.518], [0.374, 9.67, 10.202], [9.071, 7.524, 9.63], [6.172, 5.752, 10.239], [0.572, 2.833, 11.914], [9.393, 9.054, 9.98], [5.507, 4.942, 11.505], [1.452, 8.335, 6.777], [1.031, 9.946, 8.777], [2.633, 7.656, 10.369], [1.622, 10.066, 13.992], [5.306, 8.948, 6.295], [2.448, 6.27, 11.152], [4.404, 2.547, 17.539], [5.923, 6.235, 5.653], [10.247, 4.506, 8.963], [1.723, 9.815, 7.355], [6.281, 4.722, 6.224], [6.855, 5.044, 7.713], [4.933, 3.802, 6.296], [8.547, 2.899, 7.632], [9.44, 5.187, 6.559], [0.447, 2.175, 8.225], [0.943, 2.064, 6.656], [4.836, 10.209, 7.253], [3.009, 0.413, 14.047], [9.892, 1.8, 11.509], [7.161, 1.297, 16.556], [4.003, 0.511, 17.466], [0.666, 6.344, 24.474], [0.661, 8.786, 24.535], [9.416, 2.398, 24.112], [2.412, 6.393, 22.515], [4.162, 6.343, 24.472], [2.413, 1.146, 22.531], [2.412, 7.639, 24.104], [6.106, 5.919, 20.219], [5.416, 0.9, 19.205], [9.412, 9.118, 22.722], [1.866, 4.917, 13.211], [5.915, 2.398, 24.113], [0.124, 2.407, 20.472], [9.151, 0.878, 19.972], [8.176, 2.541, 19.495], [2.205, 7.495, 17.366], [5.91, 6.397, 22.514], [4.253, 5.214, 20.942], [0.665, 4.981, 22.997], [2.413, 3.864, 22.716], [7.664, 8.786, 24.537], [0.663, 3.543, 24.531], [1.813, 7.616, 19.721], [9.413, 7.642, 24.105], [5.525, 9.582, 17.466], [4.214, 9.812, 20.841], [5.734, 3.95, 19.397], [7.541, 7.929, 17.285], [3.337, 5.966, 18.377], [5.587, 7.09, 17.204], [4.163, 10.232, 23.013], [0.59, 5.237, 20.879], [9.416, 6.394, 22.518], [5.256, 4.909, 14.605], [7.664, 10.234, 23.015], [5.915, 3.868, 22.718], [7.664, 1.101, 24.49], [2.414, 2.396, 24.113], [0.663, 10.233, 23.014], [9.417, 3.864, 22.714], [7.666, 4.98, 22.994], [0.666, 1.099, 24.49], [4.161, 8.784, 24.533], [9.415, 4.097, 20.117], [4.164, 1.098, 24.489], [3.841, 7.584, 16.383], [5.302, 7.642, 19.258], [7.855, 10.243, 18.568], [2.586, 3.736, 19.398], [5.914, 9.122, 22.726], [7.667, 3.543, 24.528], [5.914, 1.15, 22.531], [5.912, 7.64, 24.104], [1.711, 2.81, 17.017], [0.166, 4.085, 16.489], [0.024, 0.855, 18.464], [4.163, 4.98, 22.996], [2.412, 9.119, 22.722], [2.718, 1.113, 19.242], [9.414, 1.145, 22.532], [5.242, 5.072, 16.74], [7.661, 6.346, 24.468], [0.145, 3.13, 14.683], [2.477, 5.64, 20.182], [7.725, 4.964, 20.945], [9.214, 5.214, 13.229], [4.162, 3.541, 24.529], [3.265, 4.249, 17.123], [2.409, 9.676, 20.041], [6.22, 9.531, 19.721], [3.624, 0.403, 15.553], [6.4, 3.391, 15.073], [7.07, 9.276, 15.065], [1.469, 3.192, 13.43], [10.059, 7.679, 20.57], [3.5, 4.241, 15.124], [9.625, 8.239, 18.706], [10.435, 7.601, 13.116], [2.737, 1.938, 13.593], [2.735, 9.426, 18.067], [10.336, 3.681, 18.381], [0.537, 9.919, 20.842], [4.431, 2.522, 20.124], [8.636, 4.055, 16.232], [7.63, 7.627, 20.072], [1.232, 8.304, 14.166], [0.97, 8.048, 15.896], [7.225, 10.025, 16.808], [8.33, 3.448, 13.956], [6.171, 6.756, 15.087], [6.819, 3.297, 17.385], [5.511, 8.244, 13.082], [1.092, 2.229, 18.832], [7.026, 5.863, 18.349]]}, "structure_after_r2SCAN": {"cell_angstrom": [10.5, 10.5, 30.0], "elements": "O Si O Si O O Si Si O Si O Si O O O O Si O O O O Si Si O O O Si O O O O O Si O O O O Si O O O O Si O O Si Si Si O O O Si O O Si O O O O O O Si Si O O O O O Si Si Si Si O Hf O O Hf O O O Hf Hf O O O Hf O Hf O Hf O O Hf O O O O Hf O O O O O Hf Hf O O Hf Hf O O Hf Hf O Hf O O Hf O O O O O O O O Hf O Hf O Hf O O O O O O Hf O O O Hf Hf Hf O O O Ti Ce O O O O O O O Ce O O Ti O Ti Ce O Ce O Ti O", "tags": "001110000111110001010111100110010101011101101011111100110110000000000011112222222112121111212222121111112121222222222121111222211122121211112111111111111111111111111111", "positions_angstrom": [[10.264, 2.8, 5.74], [2.263, 7.018, 7.285], [4.565, 5.567, 12.649], [8.51, 6.748, 18.442], [4.099, 8.347, 10.839], [3.798, 2.827, 8.53], [10.419, 5.594, 7.78], [8.931, 3.667, 6.249], [3.517, 6.931, 6.282], [2.952, 5.991, 12.684], [8.912, 1.637, 12.649], [4.607, 2.52, 9.885], [6.609, 4.334, 12.62], [4.116, 1.015, 10.329], [2.628, 7.058, 8.865], [5.298, 7.05, 8.106], [6.586, 6.3, 8.698], [9.618, 5.564, 18.928], [7.691, 7.498, 8.763], [9.112, 6.565, 10.938], [1.378, 5.684, 7.102], [4.95, 9.133, 11.995], [6.832, 7.804, 14.057], [9.195, 2.326, 10.176], [6.1, 9.983, 11.182], [4.754, 1.205, 6.588], [3.985, 2.627, 6.925], [0.27, 0.361, 11.17], [2.862, 7.304, 13.598], [5.816, 10.239, 8.559], [1.142, 0.468, 6.371], [8.055, 7.335, 13.164], [9.658, 3.0, 8.81], [7.96, 9.842, 20.861], [2.437, 2.69, 6.377], [1.676, 5.218, 16.688], [10.167, 6.987, 8.557], [9.327, 6.588, 12.559], [4.556, 3.768, 10.886], [6.19, 2.011, 9.782], [7.506, 3.908, 5.463], [1.493, 8.552, 10.833], [5.656, 0.458, 9.989], [3.308, 9.922, 7.681], [4.085, 10.124, 12.888], [5.055, 7.336, 6.518], [0.443, 9.606, 10.211], [9.079, 7.502, 9.627], [6.208, 5.728, 10.232], [0.666, 2.785, 11.85], [9.449, 9.004, 10.043], [5.594, 4.874, 11.484], [1.452, 8.335, 6.777], [1.031, 9.946, 8.777], [2.722, 7.614, 10.37], [1.724, 9.93, 14.032], [5.306, 8.948, 6.295], [2.579, 6.22, 11.153], [4.647, 2.226, 17.466], [5.923, 6.235, 5.653], [10.247, 4.506, 8.963], [1.723, 9.815, 7.355], [6.281, 4.722, 6.224], [6.855, 5.044, 7.713], [4.933, 3.802, 6.296], [8.547, 2.899, 7.632], [9.44, 5.187, 6.559], [0.447, 2.175, 8.225], [0.943, 2.064, 6.656], [4.836, 10.209, 7.253], [3.13, 0.242, 14.027], [9.996, 1.733, 11.462], [7.271, 0.975, 16.517], [4.257, 0.159, 17.396], [0.944, 5.917, 24.372], [0.939, 8.359, 24.433], [9.693, 1.971, 24.01], [2.69, 5.966, 22.413], [4.439, 5.916, 24.37], [2.691, 0.719, 22.429], [2.69, 7.212, 24.002], [6.368, 5.535, 20.137], [5.669, 0.555, 19.127], [9.69, 8.691, 22.62], [2.029, 4.817, 13.211], [6.193, 1.971, 24.011], [0.398, 2.001, 20.364], [9.426, 0.477, 19.868], [8.441, 2.151, 19.436], [2.425, 7.167, 17.284], [6.187, 5.97, 22.412], [4.514, 4.801, 20.843], [0.943, 4.554, 22.895], [2.691, 3.437, 22.614], [7.942, 8.359, 24.435], [0.941, 3.116, 24.429], [2.064, 7.258, 19.665], [9.69, 7.215, 24.003], [5.753, 9.2, 17.411], [4.496, 9.428, 20.731], [6.002, 3.592, 19.293], [7.793, 7.586, 17.189], [3.552, 5.615, 18.295], [5.816, 6.781, 17.136], [4.441, 9.806, 22.911], [0.855, 4.842, 20.772], [9.694, 5.967, 22.416], [5.417, 4.675, 14.534], [7.942, 9.807, 22.913], [6.192, 3.442, 22.616], [7.942, 0.674, 24.388], [2.691, 1.969, 24.011], [0.941, 9.806, 22.912], [9.695, 3.437, 22.612], [7.944, 4.553, 22.892], [0.944, 0.672, 24.388], [4.439, 8.357, 24.431], [9.675, 3.699, 20.033], [4.442, 0.671, 24.386], [4.053, 7.217, 16.302], [5.543, 7.266, 19.193], [8.1, 9.897, 18.48], [2.838, 3.366, 19.3], [6.192, 8.695, 22.624], [7.944, 3.116, 24.426], [6.192, 0.723, 22.429], [6.19, 7.213, 24.002], [1.929, 2.495, 16.898], [0.384, 3.784, 16.429], [0.269, 0.472, 18.332], [4.441, 4.553, 22.894], [2.69, 8.692, 22.62], [2.969, 0.746, 19.131], [9.692, 0.718, 22.43], [5.454, 4.773, 16.655], [7.939, 5.919, 24.366], [0.323, 2.937, 14.583], [2.737, 5.273, 20.105], [7.999, 4.589, 20.84], [9.397, 5.085, 13.138], [4.44, 3.114, 24.427], [3.487, 3.918, 17.043], [2.672, 9.297, 19.959], [6.468, 9.158, 19.661], [3.821, 0.164, 15.5], [6.604, 3.157, 14.971], [7.222, 9.044, 14.998], [1.634, 3.066, 13.341], [10.302, 7.287, 20.487], [3.683, 3.979, 15.046], [9.876, 7.871, 18.622], [10.596, 7.465, 13.038], [2.856, 1.768, 13.568], [3.018, 9.065, 17.996], [10.553, 3.282, 18.292], [0.792, 9.522, 20.739], [4.676, 2.17, 20.03], [8.836, 3.774, 16.158], [7.881, 7.244, 19.973], [1.345, 8.161, 14.165], [1.147, 7.792, 15.884], [7.438, 9.702, 16.746], [8.507, 3.321, 13.857], [6.325, 6.528, 14.975], [7.029, 3.008, 17.269], [5.672, 8.108, 12.981], [1.33, 1.848, 18.706], [7.263, 5.516, 18.24]]}, "run_times": ["melt and quench of 2 cells with the learned potential PET-MAD, 64 runs (168 atoms): 2,435 to 5,540 s each on 4 vCPUs (AMD EPYC, Intel Xeon).", "r²SCAN relaxation, 128 runs (168 atoms): 388 to 6,854 s each on 16 vCPUs (AMD EPYC, Intel Xeon).", "HSE06 single point, 3 runs (168 atoms): 588 to 840 s each on 16 vCPUs (AMD EPYC)."]}